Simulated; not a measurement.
{"formula": "RbBiS2", "space_group": "R-3m", "property": "Seebeck coefficient against doping and temperature", "of": {"carriers": "electrons"}, "method": {"name": "Boltzmann equation at a constant relaxation time, on HSE06's bands with spin–orbit coupling, as our own script fitted them to its levels and r²SCAN's", "program": "The DFT code and BoltzTraP2 26.3.1", "known_error": "In our only tests with gaps over 1 eV in r²SCAN, on three oxides and TiCoSb, whose gaps reach 2.2 eV, it fell short of all 14 measured coefficients, typically by a third."}, "notes": ["BoltzTraP2 interpolated the bands from 494 k-points that symmetry leaves distinct, and misses further points near the edges by about 1 meV.", "Each mass is that of one parabolic band with as many electrons and the same conductivity or Seebeck coefficient.", "While one sign of carrier conducts, the coefficient depends on how the relaxation time changes with energy, and not on its length. The second set of values has scattering in proportion to the density of states, which in doped crystals missed measurements by more, nearly always falling short, and sometimes had the wrong sign.", "The highest power factor is sought among the dopings of 10¹⁷ to 10²¹ per cm³ that give the coefficient the carriers' own sign, and leave the Fermi level within 0.5 eV of the gap.", "Doping only moves the Fermi level in the static crystal's bands, which is crude at 10²¹ per cm³. Phonon drag and polarons are left out, and whether the crystal can be so doped or so heated isn't calculated.", "The remaining notes are on the crystal's structure and ground state.", "Without spin–orbit coupling, the gap in r²SCAN+rVV10 of a compound of Pb, Bi or Po can be far wider than the real one, as it is in PbTe and Bi₂Te₃.", "With spin–orbit coupling a gap in r²SCAN+rVV10 is usually too narrow, so it needn't be nearer the real one than the gap without."], "caution": "Some of these results are doubtful; see the notes after them.", "values": {"net_doping_per_cm3": [1e+18, 1e+19, 1e+20, 1e+21], "seebeck_coefficient_microvolt_per_K": {"300 K": [-383, -197, -71, null], "600 K": [-486, -292, -126, null], "900 K": [-543, -347, -165, null]}, "seebeck_coefficient_with_scattering_by_density_of_states_microvolt_per_K": {"300 K": [-321, -140, -26, null], "600 K": [-416, -223, -72, null], "900 K": [-475, -280, -110, null]}, "seebeck_coefficient_by_axis_microvolt_per_K": {"a": {"300 K": [-384, -198, -73, null], "600 K": [-488, -294, -128, null], "900 K": [-546, -350, -167, null]}, "c": {"300 K": [-365, -176, -19, null], "600 K": [-436, -239, -49, null], "900 K": [-474, -277, -83, null]}}, "conductivity_over_relaxation_time_1e18_per_ohm_m_s": {"300 K": [0.088, 0.86, 7.1, null], "600 K": [0.077, 0.75, 6.6, null], "900 K": [0.068, 0.67, 6.0, null]}, "conductivity_over_relaxation_time_by_axis_1e18_per_ohm_m_s": {"a": {"300 K": [0.12, 1.2, 10, null], "600 K": [0.11, 1.1, 9.6, null], "900 K": [0.098, 0.97, 8.8, null]}, "c": {"300 K": [0.015, 0.14, 0.72, null], "600 K": [0.01, 0.096, 0.54, null], "900 K": [0.0068, 0.065, 0.41, null]}}, "undoped_seebeck_coefficient_microvolt_per_K": {"900 K": -498}, "undoped_seebeck_coefficient_with_scattering_by_density_of_states_microvolt_per_K": {"900 K": -780}, "undoped_seebeck_coefficient_by_axis_microvolt_per_K": {"a": {"900 K": -506}, "c": {"900 K": -287}}, "undoped_conductivity_over_relaxation_time_1e18_per_ohm_m_s": {"900 K": 0.0021}, "undoped_conductivity_over_relaxation_time_by_axis_1e18_per_ohm_m_s": {"a": {"900 K": 0.0031}, "c": {"900 K": 0.00024}}, "undoped_carriers_of_each_sign_per_cm3": {"900 K": 2.6e+16}, "fermi_level_above_the_conduction_band_bottom_eV": {"300 K": [-0.05, 0.02, 0.15, null], "600 K": [-0.16, -0.04, 0.13, null], "900 K": [-0.3, -0.11, 0.1, null]}, "conductivity_mass_in_electron_masses": {"300 K": [0.32, 0.33, 0.4, null], "600 K": [0.37, 0.37, 0.43, null], "900 K": [0.42, 0.42, 0.47, null]}, "seebeck_mass_in_electron_masses": {"300 K": [0.42, 0.43, 0.52, null], "600 K": [0.47, 0.48, 0.51, null], "900 K": [0.49, 0.49, 0.51, null]}, "highest_power_factor_over_relaxation_time_1e10_W_per_m_K2_s": {"300 K": 3.8, "600 K": 10, "900 K": 16}, "doping_at_that_power_factor_per_cm3": {"300 K": 4e+19, "600 K": 8e+19, "900 K": 1e+20}, "seebeck_coefficient_at_that_power_factor_microvolt_per_K": {"300 K": -113, "600 K": -140, "900 K": -157}, "gap_of_these_bands_eV": 1.49}, "structure": {"cell": {"a": 4.131, "c": 23.009}, "sites": [["Rb", "3a", 0, 0, 0], ["Bi", "3b", 0, 0, 0.5], ["S", "6c", 0, 0, 0.2345]], "relaxed_in": "r²SCAN+rVV10", "starting_structure": "a calculated one from the Materials Project"}, "ground_state": {"method": "r²SCAN+rVV10", "program": "dft", "energy_above_hull_meV_per_atom": 0, "magnetic_order": "none"}, "notes_on_the_results": {"notes": ["The bands are r²SCAN's, corrected by a fit to HSE06's own levels at 56 k-points. Near the edges the fit misses a point that is left out of it by about 1 meV, on average.", "The bands have a gap of 1.49 eV, against a gap of 1.19 eV in r²SCAN with spin–orbit coupling.", "Within 0.3 eV of their bottom, the conduction bands have minima at the zone-boundary point k = (0, 0, 1.5) (one valley). Here k is in the reciprocal axes of the conventional cell. Valleys with a barrier of under 15 meV between them count as one.", "The undoped values hang on the gap, and the coefficient above all on the assumption that electrons and holes have the same relaxation time. At 900 K they hold only for a perfect crystal, since a real one's defects can outnumber so few carriers. At 900 K the coefficient can be tens of μV/K off, since the sums count no state over 18 kT from the Fermi level. At 300 and 600 K the gap is too wide for the sums to give them.", "A null Seebeck coefficient at one doping is where the Fermi level would lie over 0.5 eV beyond the gap, which wasn't calculated.", "The values without an axis are for grains of all orientations side by side. It can conduct under 5% as well along c as it does at best, so the coefficient there is of little use, and a few carriers of the other sign can set it.", "The remaining notes are on the crystal's structure and ground state.", "Learned potentials relaxed some other structures of this formula and put them higher, and DFT didn't calculate them, so one may still be lower."]}, "run_times": {"this_property": ["r²SCAN single point, 2 runs (4 atoms): 6 s (100 k-points) and 7 s (392 k-points) on 4 vCPUs (AMD EPYC).", "r²SCAN single point with band energies, 2 runs (4 atoms, 100 k-points): 7 s (bands at 66 k-points) and 8 s (bands at 69 k-points) on 4 vCPUs (AMD EPYC).", "r²SCAN+SOC single point with band energies, 4 runs (4 atoms, 100 k-points): from 9 s (bands at 8 k-points) to 17 s (bands at 48 k-points) on 4 vCPUs (Intel Xeon), summing to 48 s.", "r²SCAN+SOC single point with band energies, 2 runs (4 atoms, 100 k-points): 17 s (bands at 229 k-points) and 23 s (bands at 242 k-points) on 16 vCPUs (Intel Xeon).", "Gaussian-process model of a hybrid's correction to the bands, 3 runs: 2 s each on 4 vCPUs (AMD EPYC), summing to 6 s.", "HSE06+SOC single point with band energies, 2 runs (4 atoms, 49 k-points, light settings): 47 s (bands at 28 k-points) and 64 s (bands at 20 k-points) on 16 vCPUs (Intel Xeon).", "BoltzTraP2, band interpolation and Boltzmann transport (4 atoms, 5 bands, 494 irreducible k-points): 8 s on 4 vCPUs (AMD EPYC).", "BoltzTraP2, band interpolation and search for valleys (4 atoms, 5 bands, 494 irreducible k-points): 5 s on 4 vCPUs (AMD EPYC).", "Together these used 47 vCPU-minutes."]}}